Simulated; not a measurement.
{"material": "amorphous Si₄₂B₃₁Y₂₇ oxynitride with 48% N", "family": "silicate glasses and oxynitrides", "design": {"base": "Si", "second": "B", "second_percent": 31, "third": "Y", "third_percent": 27, "fourth": null, "fourth_percent": 0, "nitrogen": 48}, "nominal_atomic_percent": {"B": 13.03, "N": 27.82, "O": 30.14, "Si": 17.65, "Y": 11.35}, "method": "One cell of this glass, which learned potentials quenched from the melt and DFT then relaxed. One cell's values scatter about the glass's. Springs kept the hot anions from pairing. So fast a quench leaves more disorder than a real glass has, and the composition may really crystallise or unmix. VASP then calculated the cells in r²SCAN+rVV10 at one k-point, without spin. A cell counts as relaxed if no force is over 0.15 eV/Å. A learned potential proposes how the ions follow a strain or a field, and directions in which it slides are pinned. That can leave one cell's modulus a fifth too high. The moduli are Voigt's averages, an upper bound. Neighbours are counted within 1.32 times the cation's usual distance to its three nearest anions, and their means are over the cations. The mean bond length averages each kind of bond's median. The formation energy is from the elements' crystals and molecules, whose runs had their own cutoff and k-meshes, with no correction. The electrons' responses are plain r²SCAN's. The spectrum is of independent electrons on a finer mesh, with the empty bands raised by HSE06's shift. Tauc's line is fitted where α is 30,000 to 200,000 per cm, and no gap is given where it ends well below the cells' lowest transitions. The index is at 633 nm, from ε∞ in a finite field, with that spectrum's dispersion.", "check_against_measurements": {"summary": "Against measurements on dense films and bulk glasses of oxides and oxynitrides, this method's mean error, and its root-mean-square error in a change, were: density 1% low and 5% (45 cases); Young's modulus 18% low and 21% (29 cases); index 1% high and 3% (34 cases); dielectric constant κ 3% low and 37% (76 cases); Tauc gap 13% low and 23% (31 cases, and 1 with no value). Over amorphous materials of all sorts, they were 1% high and 2% for 50 bond lengths, and 1% high and 13% for 53 coordination numbers. No formation energy or thermal conductivity was compared.", "properties": {"density": {"bar": "met", "least_change_taken_as_resolved": "12%"}, "Young's modulus": {"bar": "missed, with an error in a change of 21% (23% among films), against a bar of 11% and 64% for predicting no change", "least_change_taken_as_resolved": "26%"}, "refractive index": {"bar": "missed, with an error in a change of 4.1% among films, against a bar of 3.5% and 19% for predicting no change", "least_change_taken_as_resolved": "7%"}, "dielectric constant κ": {"bar": "missed, with an error in a change of 37% (45% among films), against a bar of 15% and 90% for predicting no change", "least_change_taken_as_resolved": "57%"}, "Tauc gap": {"bar": "missed, with an error in a change of 23%, against a bar of 9% and 39% for predicting no change", "least_change_taken_as_resolved": "26%"}, "mean bond length": {"bar": "missed, with an error in a change of 2.7% among films, against a bar of 2% and 22% for predicting no change", "least_change_taken_as_resolved": "4%"}, "mean coordination number": {"bar": "missed, with an error in a change of 13% (15% among films), against a bar of 10% and 69% for predicting no change", "least_change_taken_as_resolved": "17%"}}}, "caution": "Some of these results are doubtful; see the notes after them.", "atoms_in_the_cell": {"B": 13, "N": 28, "O": 30, "Si": 18, "Y": 11}, "density_g_per_cm3": 3.515, "youngs_modulus_gpa": 120.457, "mean_coordination": 4.381, "mean_bond_length_angstrom": 1.92, "formation_energy_ev_per_atom": -2.172, "static_dielectric_constant": 10.909, "refractive_index": 1.922, "tauc_gap_ev": 4.539, "bulk_modulus_gpa": 88.951, "shear_modulus_gpa": 47.264, "electronic_dielectric_constant": 3.589, "hse06_gap_between_levels_at_gamma_ev": 4.553, "failures": [], "structure_from_the_learned_potential": {"cubic_cell_side_angstrom": 10.54, "positions_angstrom": {"B": [[9.892, 7.228, 7.952], [6.991, 9.3, 5.206], [3.479, 5.641, 0.002], [1.177, 5.525, 0.302], [5.007, 8.232, 8.143], [7.236, 4.905, 10.036], [3.572, 1.722, 0.476], [4.998, 5.91, 9.142], [10.538, 0.104, 8.029], [4.961, 10.29, 6.751], [1.207, 6.429, 2.856], [9.475, 6.888, 3.447], [6.569, 5.114, 6.493]], "N": [[0.613, 4.309, 10.191], [0.228, 6.463, 3.959], [7.171, 6.366, 6.83], [2.226, 6.212, 10.109], [9.857, 6.81, 6.574], [4.958, 1.7, 0.369], [2.863, 2.475, 8.296], [7.023, 0.596, 9.701], [6.107, 9.831, 6.117], [9.248, 2.323, 0.492], [3.185, 9.755, 2.289], [4.205, 4.78, 9.592], [0.829, 5.757, 1.665], [4.494, 1.088, 6.54], [8.309, 6.431, 4.208], [1.485, 10.502, 7.743], [8.288, 8.799, 5.675], [7.671, 3.679, 3.275], [6.435, 5.972, 9.491], [1.027, 4.606, 6.179], [8.745, 7.584, 8.75], [1.923, 1.934, 5.638], [9.974, 0.975, 6.936], [4.337, 7.039, 8.46], [2.876, 0.559, 10.331], [10.495, 2.916, 3.866], [6.967, 0.569, 1.664], [8.262, 1.1, 4.048]], "O": [[2.966, 2.749, 1.151], [3.865, 3.626, 6.059], [0.602, 1.502, 9.584], [9.429, 7.883, 2.468], [9.808, 9.908, 8.829], [6.896, 9.391, 3.765], [6.371, 4.883, 5.139], [2.267, 3.991, 3.902], [4.745, 3.519, 3.639], [1.34, 9.045, 0.26], [0.967, 0.807, 1.618], [6.17, 5.867, 2.586], [1.94, 7.176, 5.878], [9.278, 3.238, 8.397], [6.223, 4.074, 7.287], [8.655, 3.161, 5.743], [8.606, 5.038, 10.182], [4.011, 8.467, 4.566], [0.928, 10.134, 4.919], [0.541, 7.34, 8.613], [5.289, 9.23, 0.528], [7.38, 1.674, 7.304], [2.436, 7.025, 3.159], [5.435, 1.023, 3.846], [6.347, 8.4, 8.402], [4.034, 5.88, 1.231], [3.962, 5.873, 4.826], [6.726, 3.703, 10.394], [9.338, 10.404, 0.68], [4.302, 9.366, 7.686]], "Si": [[8.863, 2.323, 7.12], [2.087, 1.137, 8.953], [8.044, 1.003, 0.461], [0.951, 0.623, 6.155], [3.274, 2.211, 6.689], [6.852, 0.473, 3.313], [5.814, 0.208, 0.403], [3.056, 7.206, 4.698], [0.593, 6.171, 5.657], [1.101, 3.397, 5.0], [9.578, 3.724, 9.946], [7.242, 6.992, 8.415], [2.185, 10.193, 1.087], [8.348, 7.089, 5.787], [3.744, 4.313, 4.562], [7.179, 5.243, 3.686], [8.83, 2.748, 4.063], [10.435, 1.075, 0.426]], "Y": [[3.465, 0.031, 4.212], [9.901, 8.145, 0.092], [7.804, 10.005, 7.783], [6.212, 2.585, 5.322], [5.226, 3.935, 1.526], [2.427, 8.281, 8.906], [2.109, 4.666, 8.387], [1.045, 3.48, 1.958], [9.497, 9.702, 3.959], [4.632, 7.864, 2.12], [5.683, 2.535, 8.848]]}}, "structure_relaxed_by_dft": {"cubic_cell_side_angstrom": 10.565, "positions_angstrom": {"B": [[9.905, 7.267, 7.956], [6.987, 9.32, 5.209], [3.476, 5.702, 0.021], [1.169, 5.548, 0.311], [5.003, 8.231, 8.12], [7.264, 4.924, 10.051], [3.59, 1.74, 0.467], [5.014, 5.916, 9.158], [10.563, 0.129, 8.081], [4.973, 10.316, 6.764], [1.217, 6.443, 2.872], [9.491, 6.882, 3.445], [6.589, 5.125, 6.504]], "N": [[0.616, 4.33, 10.203], [0.225, 6.493, 3.964], [7.187, 6.384, 6.834], [2.218, 6.243, 10.135], [9.877, 6.84, 6.578], [4.973, 1.708, 0.349], [2.864, 2.491, 8.322], [7.054, 0.574, 9.735], [6.097, 9.855, 6.104], [9.274, 2.327, 0.477], [3.167, 9.767, 2.32], [4.22, 4.808, 9.66], [0.843, 5.745, 1.687], [4.517, 1.101, 6.591], [8.332, 6.422, 4.215], [1.486, 10.543, 7.781], [8.292, 8.82, 5.663], [7.697, 3.663, 3.299], [6.46, 5.987, 9.502], [1.023, 4.617, 6.185], [8.753, 7.629, 8.747], [1.93, 1.931, 5.663], [9.995, 0.99, 6.977], [4.34, 7.034, 8.459], [2.88, 0.571, 10.371], [10.529, 2.898, 3.879], [6.985, 0.585, 1.67], [8.279, 1.082, 4.069]], "O": [[2.986, 2.782, 1.139], [3.892, 3.606, 6.048], [0.609, 1.507, 9.608], [9.444, 7.889, 2.461], [9.825, 9.952, 8.882], [6.874, 9.405, 3.753], [6.391, 4.876, 5.151], [2.274, 3.989, 3.916], [4.767, 3.545, 3.611], [1.332, 9.086, 0.27], [0.981, 0.835, 1.617], [6.193, 5.862, 2.594], [1.942, 7.187, 5.893], [9.275, 3.249, 8.419], [6.238, 4.088, 7.31], [8.68, 3.155, 5.755], [8.637, 5.059, 10.204], [4.035, 8.468, 4.576], [0.906, 10.145, 4.962], [0.531, 7.388, 8.624], [5.3, 9.257, 0.562], [7.394, 1.665, 7.321], [2.449, 7.022, 3.189], [5.448, 1.027, 3.856], [6.344, 8.418, 8.395], [4.038, 5.958, 1.24], [3.967, 5.872, 4.857], [6.756, 3.716, 10.407], [9.364, 10.434, 0.728], [4.285, 9.359, 7.658]], "Si": [[8.876, 2.327, 7.139], [2.103, 1.145, 8.985], [8.068, 1.009, 0.47], [0.948, 0.628, 6.189], [3.285, 2.213, 6.714], [6.869, 0.468, 3.318], [5.829, 0.215, 0.41], [3.071, 7.21, 4.721], [0.585, 6.184, 5.665], [1.104, 3.395, 5.016], [9.608, 3.739, 9.962], [7.255, 7.014, 8.423], [2.191, 10.228, 1.101], [8.365, 7.108, 5.787], [3.764, 4.311, 4.559], [7.2, 5.229, 3.697], [8.86, 2.733, 4.078], [10.46, 1.078, 0.427]], "Y": [[3.491, 0.015, 4.239], [9.91, 8.192, 0.092], [7.837, 10.011, 7.795], [6.227, 2.578, 5.328], [5.216, 3.974, 1.484], [2.418, 8.294, 8.927], [2.137, 4.707, 8.414], [1.075, 3.462, 1.965], [9.541, 9.72, 3.94], [4.685, 7.886, 2.18], [5.73, 2.535, 8.854]]}}, "notes_on_the_results": {"known_limit": "Over the 6 cells of amorphous Si₄₂B₃₁Y₂₇ oxynitride with 48% N, 7 of the 78 B atoms have only two neighbours. The learned potential's fast quench often leaves such atoms, so boron's coordination here, and the properties that depend on it, needn't be a real glass's."}, "run_times": ["melt and quench on the learned potential PET-MAD-S 1.6 (with VASP's single points, to correct its pressure), 6 runs (100 to 102 atoms): 3,353 to 6,913 s each on 4 vCPUs (AMD EPYC, Intel Xeon).", "r²SCAN+rVV10 relaxation in VASP, 6 runs (100 to 102 atoms): 439 to 975 s each on 16 vCPUs (AMD EPYC).", "r²SCAN response to a field in VASP, 4 runs (100 atoms): 870 to 2,085 s each on 16 vCPUs (AMD EPYC, Intel Xeon).", "r²SCAN+rVV10 force constants in VASP, 4 runs (100 atoms): 542 to 819 s each on 16 vCPUs (AMD EPYC).", "r²SCAN+rVV10 elastic constants in VASP, 6 runs (100 to 102 atoms): 599 to 1,004 s each on 16 vCPUs (AMD EPYC, Intel Xeon).", "HSE06 levels in VASP, 4 runs (100 atoms): 132 to 226 s each on 16 vCPUs (AMD EPYC).", "r²SCAN optical spectrum in VASP, 4 runs (100 atoms): 481 to 741 s each on 16 vCPUs (AMD EPYC, Intel Xeon).", "r²SCAN response to a field in VASP (again, by damped steps, as the Born charges had missed their sum rule) (100 atoms): 2,538 s on 16 vCPUs (AMD EPYC)."]}